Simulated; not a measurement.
{"formula": "BiSbF8", "space_group": "P2_1/m", "property": "Seebeck coefficient against doping and temperature", "of": {"carriers": "holes"}, "method": {"name": "Boltzmann equation at a constant relaxation time, on HSE06's bands with spin–orbit coupling, as our own script fitted them to its levels and r²SCAN's", "program": "The DFT code and BoltzTraP2 26.3.1", "known_error": "In our only tests with gaps over 1 eV in r²SCAN, on three oxides and TiCoSb, whose gaps reach 2.2 eV, it fell short of all 14 measured coefficients, typically by a third."}, "notes": ["BoltzTraP2 interpolated the bands from 349 k-points that symmetry leaves distinct, and misses further points near the edges by about 1 meV.", "Each mass is that of one parabolic band with as many holes and the same conductivity or Seebeck coefficient.", "While one sign of carrier conducts, the coefficient depends on how the relaxation time changes with energy, and not on its length. The second set of values has scattering in proportion to the density of states, which in doped crystals missed measurements by more, nearly always falling short, and sometimes had the wrong sign.", "Doping only moves the Fermi level in the static crystal's bands, which is crude at 10²¹ per cm³. Phonon drag and polarons are left out, and whether the crystal can be so doped or so heated isn't calculated.", "The remaining notes are on the crystal's structure and ground state.", "Without spin–orbit coupling, the gap in r²SCAN+rVV10 of a compound of Pb, Bi or Po can be far wider than the real one, as it is in PbTe and Bi₂Te₃.", "With spin–orbit coupling a gap in r²SCAN+rVV10 is usually too narrow, so it needn't be nearer the real one than the gap without."], "caution": "Some of these results are doubtful; see the notes after them.", "values": {"net_doping_per_cm3": [1e+18, 1e+19, 1e+20, 1e+21], "seebeck_coefficient_microvolt_per_K": {"300 K": [701, 503, 307, 122], "600 K": [766, 568, 370, 173], "900 K": [793, 595, 396, 196]}, "seebeck_coefficient_with_scattering_by_density_of_states_microvolt_per_K": {"300 K": [659, 461, 271, 130], "600 K": [787, 589, 393, 212], "900 K": [830, 631, 433, 236]}, "seebeck_coefficient_by_axis_microvolt_per_K": {"best conducting": {"300 K": [718, 520, 323, 137], "600 K": [780, 581, 383, 184], "900 K": [802, 604, 405, 202]}, "second": {"300 K": [659, 461, 263, 57], "600 K": [695, 497, 297, 86], "900 K": [716, 517, 318, 110]}, "third": {"300 K": [615, 416, 218, 26], "600 K": [686, 488, 290, 107], "900 K": [751, 553, 356, 180]}}, "conductivity_over_relaxation_time_1e18_per_ohm_m_s": {"300 K": [0.0066, 0.066, 0.65, 6.0], "600 K": [0.0059, 0.059, 0.59, 5.7], "900 K": [0.0057, 0.057, 0.57, 5.6]}, "conductivity_over_relaxation_time_by_axis_1e18_per_ohm_m_s": {"best conducting": {"300 K": [0.015, 0.15, 1.5, 15], "600 K": [0.015, 0.15, 1.5, 15], "900 K": [0.015, 0.15, 1.5, 15]}, "second": {"300 K": [0.0044, 0.043, 0.42, 2.8], "600 K": [0.0024, 0.024, 0.24, 1.7], "900 K": [0.0017, 0.016, 0.16, 1.2]}, "third": {"300 K": [0.00071, 0.007, 0.064, 0.27], "600 K": [0.00031, 0.0031, 0.03, 0.19], "900 K": [0.00022, 0.0022, 0.022, 0.17]}}, "fermi_level_below_the_valence_band_top_eV": {"300 K": [-0.15, -0.09, -0.03, 0.06], "600 K": [-0.35, -0.23, -0.11, 0.03], "900 K": [-0.56, -0.38, -0.2, 0.0]}, "conductivity_mass_in_electron_masses": {"300 K": [4.3, 4.3, 4.3, 4.7], "600 K": [4.8, 4.8, 4.8, 5.0], "900 K": [5.0, 5.0, 5.0, 5.1]}, "seebeck_mass_in_electron_masses": {"300 K": [5.0, 5.0, 5.0, 4.6], "600 K": [4.1, 4.1, 4.1, 3.8], "900 K": [3.4, 3.4, 3.4, 3.1]}, "highest_power_factor_over_relaxation_time_1e10_W_per_m_K2_s": {"300 K": 9.7, "600 K": 17, "900 K": 21}, "doping_at_that_power_factor_per_cm3": {"300 K": 6e+20, "600 K": 1e+21, "900 K": 1e+21}, "seebeck_coefficient_at_that_power_factor_microvolt_per_K": {"300 K": 163, "600 K": 176, "900 K": 196}, "gap_of_these_bands_eV": 4.94}, "structure": {"cell": {"a": 6.265, "b": 6.631, "c": 7.128, "beta": 105.08}, "sites": [["Bi", "2e", 0.0764, 0.25, 0.4198], ["Sb", "2e", 0.6901, 0.25, 0.8118], ["F", "2e", 0.446, 0.25, 0.9137], ["F", "2e", 0.506, 0.25, 0.5545], ["F", "2e", 0.8831, 0.25, 0.068], ["F", "2e", 0.9546, 0.25, 0.7208], ["F", "4f", 0.1954, 0.5309, 0.6088], ["F", "4f", 0.2868, 0.0341, 0.1986]], "relaxed_in": "r²SCAN+rVV10", "starting_structure": "a guess, made by putting other elements into another crystal's structure, and relaxing or resizing it with learned potentials"}, "ground_state": {"method": "r²SCAN+rVV10", "program": "dft", "energy_above_hull_meV_per_atom": 0, "magnetic_order": "none"}, "notes_on_the_results": {"notes": ["The bands are r²SCAN's, corrected by a fit to HSE06's own levels at 40 k-points. Near the edges the fit misses a point that is left out of it by about 1 meV, on average.", "The bands have a gap of 4.94 eV, against a gap of 4.07 eV in r²SCAN with spin–orbit coupling.", "Within 0.3 eV of their top, the valence bands have maxima at Γ (one valley).", "The values without an axis are for grains of all orientations side by side. In so low a symmetry the axes are the conductivity's principal ones, which are found anew at each doping and temperature. It can conduct under 5% as well along the third as it does at best, so the coefficient there is of little use.", "The highest power factor is sought among the dopings of 10¹⁷ to 10²¹ per cm³ that give the coefficient the carriers' own sign, and leave the Fermi level within 0.5 eV of the gap. At 900 K it is still rising at one of those limits.", "The remaining notes are on the crystal's structure and ground state.", "The crystal's relaxation began in space group P-1 with 20 atoms in the primitive cell, and ended within 0.03 Å of the higher symmetry of space group P2_1/m.", "An estimate puts this formula's other structure higher. It rests on a stored DFT result in the DFT code's r²SCAN+D4, shifted by a fit to the scale of the DFT code's r²SCAN+rVV10. Only the shift depends on a structure that a learned potential relaxed."]}, "run_times": {"this_property": ["r²SCAN single point (20 atoms, 36 k-points): 15 s on 4 vCPUs (AMD EPYC).", "r²SCAN single point (20 atoms, 144 k-points): 10 s on 16 vCPUs (AMD EPYC).", "r²SCAN single point with band energies, 2 runs (20 atoms, 36 k-points): 9 s (bands at 37 k-points) and 14 s (bands at 101 k-points) on 16 vCPUs (AMD EPYC).", "r²SCAN+SOC single point with band energies, 8 runs (20 atoms, 36 k-points): from 16 s (bands at 7 k-points) to 58 s (bands at 78 k-points) on 16 vCPUs, summing to 5.0 min.", "Gaussian-process model of a hybrid's correction to the bands, 3 runs: 1 to 2 s each on 4 vCPUs (AMD EPYC), summing to 4 s.", "HSE06+SOC single point with band energies, 3 runs (20 atoms, 18 k-points, light settings): from 75 s (bands at 9 k-points) to 83 s (bands at 12 k-points) on 32 vCPUs, summing to 4.0 min.", "BoltzTraP2, band interpolation and Boltzmann transport (20 atoms, 4 bands, 349 irreducible k-points): 6 s on 4 vCPUs (AMD EPYC).", "BoltzTraP2, band interpolation and search for valleys (20 atoms, 4 bands, 349 irreducible k-points): 4 s on 4 vCPUs (AMD EPYC).", "Together these used 3.7 vCPU-hours."]}}